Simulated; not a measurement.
{"formula": "GaPSe4", "space_group": "I-4", "property": "phonon spectrum", "method": {"name": "harmonic phonons by finite displacements in r²SCAN+rVV10", "program": "The DFT code for the forces and phonopy 4.13 for the interpolation, with our own scripts for the force constants and sums", "known_error": "In our tests of r²SCAN on insulators without moments, the highest optical frequency at Γ, without any longitudinal shift, was typically 1.3% from the measured one (91 crystals) and the entropy at 298 K 1.2% (62), with nine in ten within about 6 and 4%, but one soft polar mode was 30% too low."}, "notes": ["The force constants are from frozen waves at 4 distinct wavevectors, on a superlattice that is at least 11 Å across.", "The LO–TO splitting is from Born charges and ε∞ found by perturbation theory with r²SCAN.", "The optical frequencies at Γ are without the shift of the longitudinal modes.", "The sums over the modes are given whether or not the crystal survives to each temperature, and leave out anharmonicity and thermal expansion.", "An instability between the calculated wavevectors could be missed, as could a weak one to a uniform strain.", "The Debye temperature is that of a Debye spectrum with the same mean frequency, and can lie far from the usual one, which rests on the sound waves.", "The dispersion's lines are in the reciprocal axes of the conventional cell, and run from Γ up to the wave that doubles the primitive cell. A point with * is interpolated, which is least sure for the lowest branches, and can make a real mode imaginary. At ζ = 0 the longitudinal modes have their shift for that direction.", "Wavevectors q are in the reciprocal axes of the conventional cell.", "The remaining notes are on the crystal's structure and ground state.", "The gap in r²SCAN+rVV10 is typically 20 to 30% too narrow, by our tests."], "structure": {"cell": {"a": 5.757, "c": 9.322}, "sites": [["Ga", "2a", 0, 0, 0], ["P", "2c", 0, 0.5, 0.25], ["Se", "8g", 0.2216, 0.2583, 0.3746]], "relaxed_in": "r²SCAN+rVV10", "starting_structure": "a calculated one from the Open Quantum Materials Database"}, "values": {"has_imaginary_modes": false, "highest_frequency_cm-1": 456, "optical_frequencies_at_gamma_cm-1": [62, 62, 97, 113, 132, 132, 171, 171, 222, 227, 250, 250, 396, 425, 425], "highest_longitudinal_frequency_at_gamma_cm-1": 440, "frequencies_at_zone_boundary_cm-1": {"q = (1/2, 0, 1/2)": [38, 46, 63, 67, 77, 97, 101, 121, 126, 158, 183, 220, 227, 252, 262, 400, 437, 447], "q = (0, 0, 1)": [55, 55, 76, 76, 91, 95, 106, 114, 114, 140, 190, 219, 234, 252, 252, 409, 452, 452], "q = (1/2, 1/2, 0)": [55, 55, 61, 66, 72, 84, 102, 115, 136, 161, 194, 221, 224, 251, 263, 407, 431, 456]}, "dispersion_cm-1": {"(ζ, 0, 0)": {"ζ = 0": [0, 0, 0, 62, 66, 97, 113, 132, 134, 171, 171, 222, 227, 250, 266, 396, 425, 440], "ζ = 1/4*": [29, 34, 43, 62, 68, 92, 107, 126, 134, 167, 176, 220, 226, 251, 265, 397, 428, 442], "ζ = 1/2*": [47, 59, 61, 68, 73, 82, 104, 118, 131, 157, 185, 220, 227, 252, 262, 400, 437, 447], "ζ = 3/4*": [54, 57, 66, 77, 83, 90, 102, 117, 123, 146, 190, 219, 231, 252, 257, 406, 447, 451], "ζ = 1": [55, 55, 76, 76, 91, 95, 106, 114, 114, 140, 190, 219, 234, 252, 252, 409, 452, 452]}, "(ζ, ζ, 0)": {"ζ = 0": [0, 0, 0, 62, 66, 97, 113, 132, 134, 171, 171, 222, 227, 250, 266, 396, 425, 440], "ζ = 1/8*": [22, 25, 32, 62, 67, 95, 108, 131, 133, 169, 174, 221, 226, 250, 265, 397, 427, 440], "ζ = 1/4*": [42, 47, 53, 61, 71, 90, 99, 126, 131, 165, 182, 220, 226, 251, 264, 400, 431, 444], "ζ = 3/8*": [53, 57, 61, 65, 68, 89, 96, 119, 133, 162, 190, 220, 225, 251, 263, 405, 431, 452], "ζ = 1/2": [55, 55, 61, 66, 72, 84, 102, 115, 136, 161, 194, 221, 224, 251, 263, 407, 431, 456]}, "(0, 0, ζ)": {"ζ = 0": [0, 0, 0, 62, 62, 97, 123, 132, 132, 171, 171, 227, 236, 250, 250, 412, 425, 425], "ζ = 1/4*": [22, 22, 33, 64, 64, 98, 119, 130, 130, 166, 175, 227, 235, 250, 250, 411, 429, 429], "ζ = 1/2*": [42, 42, 62, 66, 66, 98, 111, 123, 123, 156, 182, 225, 234, 251, 251, 411, 439, 439], "ζ = 3/4*": [53, 53, 71, 71, 83, 97, 105, 117, 117, 145, 188, 221, 234, 252, 252, 410, 448, 448], "ζ = 1": [55, 55, 76, 76, 91, 95, 106, 114, 114, 140, 190, 219, 234, 252, 252, 409, 452, 452]}}, "density_of_states": {"bin_width_cm-1": 25, "percent_of_modes": [0, 6, 18, 11, 9, 6, 5, 5, 6, 5, 11, 0, 0, 0, 0, 1, 5, 10, 1]}, "mean_frequency_cm-1": 185, "mean_frequency_by_element_cm-1": {"Ga": 173, "P": 371, "Se": 141}, "debye_temperature_of_the_mean_frequency_K": 355, "widest_gap_cm-1": 130, "branch_groups": [{"branches": 11, "range_cm-1": [0, 195], "kinetic_energy_percent": {"Se": 82, "Ga": 13}}, {"branches": 2, "range_cm-1": [219, 236], "kinetic_energy_percent": {"Se": 80, "Ga": 20}}, {"branches": 2, "range_cm-1": [250, 266], "kinetic_energy_percent": {"Ga": 55, "Se": 44}}, {"branches": 1, "range_cm-1": [396, 412], "kinetic_energy_percent": {"P": 81, "Se": 18}}, {"branches": 2, "range_cm-1": [425, 456], "kinetic_energy_percent": {"P": 82, "Se": 17}}], "zero_point_energy_meV_per_atom": 34.4, "vibrational_free_energy_meV_per_atom": {"50 K": 33, "100 K": 28, "200 K": 7, "298 K": -24, "600 K": -163, "1000 K": -406}, "vibrational_entropy_J_per_K_mol_atoms": {"50 K": 5.5, "100 K": 13.8, "200 K": 26.5, "298 K": 35.2, "600 K": 51.8, "1000 K": 64.4}, "isochoric_heat_capacity_J_per_K_mol_atoms": {"50 K": 8.8, "100 K": 15.3, "200 K": 20.9, "298 K": 22.8, "600 K": 24.4, "1000 K": 24.7}, "isochoric_specific_heat_at_298_K_J_per_g_K": 0.329, "mean_on_site_force_constant_N_per_m": {"Ga": 154, "P": 280, "Se": 132}, "rms_displacement_along_one_axis_at_298_K_Å": {"Ga": 0.111, "P": 0.102, "Se": 0.121}, "rms_displacement_along_one_axis_at_0_K_Å": {"Ga": 0.045, "P": 0.047, "Se": 0.047}, "rms_displacement_by_axis_at_298_K_Å": {"Ga": {"c": 0.111, "perpendicular to c": 0.111}, "P": {"c": 0.099, "perpendicular to c": 0.103}, "Se": {"c": 0.13, "perpendicular to c": 0.116}}}, "ground_state": {"method": "r²SCAN+rVV10", "program": "dft", "energy_above_hull_meV_per_atom": 0, "magnetic_order": "none"}, "notes_on_the_results": {"notes": ["The zone's boundary is listed only where a wave doubles the cell. The softest mode there has 74% of its kinetic energy on Se and 20% on Ga. Se moves furthest."]}, "run_times": {"this_property": ["r²SCAN+rVV10 single point, 11 runs (6 atoms, 6×6×6 k-mesh): 16 to 51 s each on 4 vCPUs (Intel Xeon), summing to 6.5 min.", "r²SCAN+rVV10 single point, 32 runs (12 atoms, 108 k-points): 12 to 31 s each on 16 vCPUs, summing to 8.4 min.", "r²SCAN DFPT permittivity and Born charges with their ground state (6 atoms, 5×5×5 k-mesh, further k-points of its own for the field's response): 9 s on 16 vCPUs (Intel Xeon).", "phonopy, phonon spectrum and thermal properties from given force constants (6 atoms): 2 s on 4 vCPUs (AMD EPYC).", "phonopy, phonon density of states from given force constants (6 atoms): 2 s on 4 vCPUs (AMD EPYC).", "phonopy, phonon dispersion from given force constants (6 atoms): 1 s on 4 vCPUs (AMD EPYC).", "Together these used 2.7 vCPU-hours."]}}